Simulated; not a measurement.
{"formula": "TiTaNb2", "space_group": "P4/mmm", "property": "orbital make-up of the electronic states", "method": {"name": "r²SCAN, with Löwdin's projections of the states", "program": "our DFT code", "known_error": "In our tests on 61 crystals, our DFT code and VASP agreed within 0.05 eV on a centre and 1 point on a share nine times in ten, but another choice of orbitals often changes a share by 10 to 60% of itself, and typically moves a centre by 0.1 eV, or by 0.3 for an early metal's d and 0.7 for a metal's p."}, "notes": ["Our DFT code projects the states on free atoms' orbitals, made orthogonal by Löwdin's method, and our own script averages over energy, so counts and shares are approximate.", "A shell's centre is the mean energy of the middle 80% of its filled states, over all its element's atoms, and its marks are the means around their 10% and 90% points. Its count includes its share of the bonds, so a formally empty shell has one too.", "Energies are from the Fermi level, and states are counted down to −17 eV. A shell may have gaps between its marks, so its centre is a mean and needn't be a level. Weight in a distant band can pull a mark far out, and the centre too.", "Densities of states are of both spins, and are converged to about 5%, except beside narrow peaks and in dips. Those at the Fermi level are averaged over about 0.1 eV, so beside a steep edge they take in its tail.", "The rest of the states lies in shells that aren't named, such as most elements' outer s, or in no orbital, as between the atoms. Most metals' empty p shells aren't projected on, so their neighbours' counts and shares take in part of that weight.", "These states are calculated without spin–orbit coupling, which would split Ta 5d.", "The remaining notes are on the crystal's structure and ground state.", "r²SCAN can give a metal moments that are too large, or that the real one lacks, and can choose the wrong order."], "values": {"filled_shells": {"Ti 3d": {"electrons_per_atom": 2.8, "centre_eV": -1.18, "lower_mark_eV": -2.8, "upper_mark_eV": -0.2}, "Ta 5d": {"electrons_per_atom": 4.0, "centre_eV": -1.75, "lower_mark_eV": -3.4, "upper_mark_eV": -0.3}, "Nb 4d": {"electrons_per_atom": 4.4, "centre_eV": -1.67, "lower_mark_eV": -3.4, "upper_mark_eV": -0.4}}, "states_at_the_fermi_level_per_eV_per_atom": 1.41, "mean_states_per_eV_per_atom_in_ranges_from_the_fermi_level": {"−1.5 to 0 eV": 1.47, "−0.3 to 0 eV": 1.44, "0 to 0.3 eV": 1.32, "0 to 1.5 eV": 0.79}, "shares_at_the_fermi_level_percent": {"Nb 4d": 43, "Ti 3d": 23, "Ta 5d": 18, "the rest": 15}, "states_at_the_fermi_level_per_eV_per_atom_of_its_element": {"Ti 3d": 1.31, "Ta 5d": 1.03, "Nb 4d": 1.22}}, "structure": {"cell": {"a": 3.314, "c": 6.534}, "sites": [["Ti", "1a", 0, 0, 0], ["Ta", "1b", 0, 0, 0.5], ["Nb", "2h", 0.5, 0.5, 0.254]], "relaxed_in": "r²SCAN", "starting_structure": "a calculated one from the Alexandria database"}, "ground_state": {"method": "r²SCAN", "program": "our DFT code", "energy_above_hull_meV_per_atom": 55, "magnetic_order": "antiferromagnetic"}, "notes_on_the_results": {"notes": ["Within 1.5 eV of the Fermi level the density of states, per eV and atom and averaged over about 0.1 eV, is highest (1.71) at −1.25 eV. It stays above half of that from −1.78 to +0.72 eV, which reaches beyond those 1.5 eV. Within 1.5 eV of the Fermi level it is lowest (0.32) at +1.10 eV."]}, "run_times": {"this_property": ["Our DFT code, r²SCAN single point with density of states (8 atoms, 384 k-points, 1,960-point k-mesh for the density of states, spin-polarised): 48 s on 16 vCPUs (Intel Xeon)."]}}